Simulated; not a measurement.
{"formula": "Pd3Ag2S", "space_group": "P4_132", "property": "surface energy and work function", "of": {"face": "(1 1 0)", "terminations": ["2 Ag (out of Ag2S), with 2 Ag at 0.60 Å beneath it as cut", "S (out of Ag2S), with 2 Pd at 0.36 Å beneath it as cut"]}, "method": {"name": "r²SCAN on a slab", "program": "dft", "known_error": "In our r²SCAN tests, work functions were 0.2 eV too low on average and up to 0.7 (37 faces of 16 crystals), and five elements' mean surface energies within 21% of measurement; compounds' are untested."}, "notes": ["The surface stress is rough: in our test on one face of a metal, it went from 0.8 to 1.9 N/m with the mesh and the thickness.", "The cut shares one plane's atoms unevenly between the two sides, and a face that ends in a whole plane can have very different values.", "The cut breaks 32.0 Pd–Ag (2.97 to 3.07 Å), 10.7 Pd–Pd (3.00 Å), 5.3 Pd–S (2.30 Å) and 2.7 Ag–Ag (2.75 Å) bonds per nm², for the two new faces together.", "The slab's two sides differ, so its energy and stress are their means, and any pair of numbers is in the order of the terminations.", "The slab is bare and stoichiometric. A learned potential (PET-OMat) chose its cut and starting positions, from which r²SCAN relaxed it, with its middle held. A reconstruction may have been missed, and no other thickness was tried."], "structure": {"cell": {"a": 7.284}, "sites": [["Pd", "12d", 0.125, 0.1946, 0.4446], ["Ag", "8c", 0.0586, 0.0586, 0.0586], ["S", "4a", 0.375, 0.375, 0.375]], "relaxed_in": "r²SCAN", "starting_structure": "a calculated one from the Materials Cloud three-dimensional crystals database, as copied in the data set Massive Atomic Diversity", "slab": {"atoms": 48, "thickness_A": 10.3, "surface_cell": {"a": 7.28, "b": 10.3, "gamma": 90.0}}}, "values": {"mean_surface_energy_J_per_m2": 1.01, "work_function_eV": [4.37, 5.16], "mean_tensile_surface_stress_averaged_over_directions_N_per_m": 1.1, "outer_atoms_move_out_from_slab_middle_A": [{"Ag": -0.18}, {"S": 0.07}]}, "ground_state": {"method": "r²SCAN", "program": "dft", "energy_above_hull_meV_per_atom": 0, "magnetic_order": "none"}, "notes_on_the_results": {"notes": ["Another cut of this face gives 1.02 J/m², as the mean of its two sides.", "Another cut of this face gives 1.02 J/m²."]}, "run_times": {"this_property": ["The learned potential PET-OMat, first guess at the structure, which DFT may not use (24 atoms): 8 s on 4 vCPUs (Intel Xeon).", "The learned potential PET-OMat, screening and relaxations of candidate slabs, 4 runs: from 84 s (at most 122 atoms, 2 faces) to 2.2 min (at most 112 atoms, 5 faces) on 16 vCPUs, summing to 7.0 min.", "r²SCAN relaxation in a fixed cell, 3 runs (48 atoms, cell with vacuum): from 62 s (20 k-points, 4 steps) to 96 s (20 k-points, 5 steps) on 16 vCPUs (AMD EPYC), summing to 4.0 min.", "r²SCAN single point, 3 runs (48 atoms, cell with vacuum): from 95 s (48 k-points) to 1.8 min (64 k-points) on 16 vCPUs (AMD EPYC), summing to 5.1 min.", "r²SCAN single point, 6 runs: from 3.2 min (24 atoms, 576 k-points) to 8.8 min (24 atoms, 624 k-points) on 4 vCPUs, summing to 33 min.", "r²SCAN relaxation in a fixed cell, 2 runs (cell with vacuum): 85 s (48 atoms, 20 k-points, 4 steps) and 2.9 min (72 atoms, 16 k-points, 5 steps) on 16 vCPUs.", "r²SCAN relaxation in a fixed cell (72 atoms, 16 k-points, cell with vacuum, 4 steps): 6 s on one H100 GPU.", "Together these used 7.6 vCPU-hours and 6 s of an H100.", "These runs were for 6 cuts of its faces together."]}}